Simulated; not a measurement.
{"formula": "Bi4Te3Se3", "space_group": "R3m", "property": "dielectric response", "method": {"name": "r²SCAN perturbation theory for the field, and r²SCAN+rVV10 finite displacements for the vibrations, at 0 K", "program": "dft", "known_error": "In our tests of r²SCAN on salts of Pb or Bi, without spin–orbit coupling, the static permittivity was typically 17% from the measured one and up to 68% (12 crystals), and the electronic permittivity was typically 26% too low where it was over 10 (6 crystals)."}, "notes": ["r²SCAN can greatly overstate the polar distortion of a salt of Pb or Bi, and the frequencies and the static permittivity may then be well off.", "The indices and the reflectance, at normal incidence, hold well below the gap and above the vibrations, and the polarisability is by Clausius and Mossotti's relation. A single permittivity is a mean over directions, and the single index and the reflectance follow from the mean electronic permittivity. The principal indices are listed lowest first, and the birefringence is their spread.", "Tensors have x along a and y in the plane of a and b, and a Born tensor is that of the atom at its site's listed position, with a row for each direction of the field. An element's sites are numbered in the structure's order.", "The listed frequencies are harmonic, at Γ and transverse, with each degenerate set given once. Stability away from Γ wasn't calculated.", "The static permittivity is for a cell that keeps its shape, so it leaves out any part from a piezoelectric strain.", "The remaining notes are on the crystal's structure and ground state.", "The ground state's two gaps alone don't show whether spin–orbit coupling has inverted the bands.", "Without spin–orbit coupling, the gap in r²SCAN+rVV10 of a compound of Pb, Bi or Po can be far wider than the real one, as it is in PbTe and Bi₂Te₃.", "With spin–orbit coupling a gap in r²SCAN+rVV10 is usually too narrow, unless the bands are inverted, so it needn't be nearer the real one than the gap without."], "caution": "Some of these results are doubtful; see the notes after them.", "values": {"static_permittivity": 62.6, "electronic_permittivity": 19.5, "ionic_permittivity": 43.1, "refractive_index": 4.41, "principal_refractive_indices": [3.757, 4.708, 4.708], "birefringence": 0.951, "reflectance_below_the_gap": 0.398, "electronic_polarisability_Å3_per_formula_unit": 65.7, "static_permittivity_tensor": [[84.9, 0, 0], [0, 84.9, 0], [0, 0, 18.0]], "electronic_permittivity_tensor": [[22.2, 0, 0], [0, 22.2, 0], [0, 0, 14.1]], "born_charges_e": [{"site": "Bi1", "mean": 5.14, "tensor": [[6.38, 0, 0], [0, 6.38, 0], [0, 0, 2.65]]}, {"site": "Bi2", "mean": 5.73, "tensor": [[7.24, 0, 0], [0, 7.24, 0], [0, 0, 2.69]]}, {"site": "Bi3", "mean": 4.89, "tensor": [[6.01, 0, 0], [0, 6.01, 0], [0, 0, 2.64]]}, {"site": "Bi4", "mean": 5.3, "tensor": [[6.59, 0, 0], [0, 6.59, 0], [0, 0, 2.71]]}, {"site": "Te1", "mean": -2.26, "tensor": [[-3.14, 0, 0], [0, -3.14, 0], [0, 0, -0.5]]}, {"site": "Te2", "mean": -2.53, "tensor": [[-3.46, 0, 0], [0, -3.46, 0], [0, 0, -0.67]]}, {"site": "Te3", "mean": -2.85, "tensor": [[-3.68, 0, 0], [0, -3.68, 0], [0, 0, -1.19]]}, {"site": "Se1", "mean": -5.08, "tensor": [[-5.81, 0, 0], [0, -5.81, 0], [0, 0, -3.63]]}, {"site": "Se2", "mean": -3.4, "tensor": [[-4.58, 0, 0], [0, -4.58, 0], [0, 0, -1.04]]}, {"site": "Se3", "mean": -4.92, "tensor": [[-5.55, 0, 0], [0, -5.55, 0], [0, 0, -3.66]]}], "infrared_active_frequencies_cm-1": [15, 24, 36, 37, 58, 65, 73, 86, 111, 114, 120, 134, 137, 143, 149, 158, 163, 166], "permittivity_that_each_adds": [0.14, 0.0, 0.32, 0.26, 0.0, 0.04, 39.8, 1.09, 0.03, 0.03, 0.07, 0.1, 0.63, 0.24, 0.38, 0.0, 0.0, 0.0], "other_optical_frequencies_cm-1": [], "highest_polar_longitudinal_frequency_cm-1": 166}, "measured": ["Measured on Bi2Se1.5Te1.5 (alloy, rhombohedral tetradymite, mixed Se/Te outer layers, R-3m): highest zone-centre phonon 160.6 cm⁻¹ (Raman spectroscopy).", "Measured on Bi2Se1.5Te1.5 (alloy, R-3m): highest zone-centre phonon 161 cm⁻¹ (Raman)."], "structure": {"cell": {"a": 4.264, "c": 60.931}, "sites": [["Bi", "3a", 0, 0, 0], ["Bi", "3a", 0, 0, 0.1012], ["Bi", "3a", 0, 0, 0.4961], ["Bi", "3a", 0, 0, 0.6054], ["Te", "3a", 0, 0, 0.1919], ["Te", "3a", 0, 0, 0.6957], ["Te", "3a", 0, 0, 0.9095], ["Se", "3a", 0, 0, 0.3024], ["Se", "3a", 0, 0, 0.4101], ["Se", "3a", 0, 0, 0.7985]], "relaxed_in": "r²SCAN+rVV10", "starting_structure": "a calculated one from the Materials Project"}, "ground_state": {"method": "r²SCAN+rVV10", "program": "dft", "energy_above_hull_meV_per_atom": 1, "magnetic_order": "none"}, "notes_on_the_results": {"notes": ["The least direct gap is only 0.46 eV in r²SCAN, whose gaps are usually too narrow, and spin–orbit coupling is left out, so the electronic permittivity and the figures that follow from it may be far off.", "Of the 43.1 that the ions add to the mean permittivity, 39.8 comes from the vibration at 73 cm⁻¹ (kinetic energy 49% Se, 38% Bi and 13% Te). The lowest vibration that adds 0.1 or more is at 15 cm⁻¹ (66% Bi, 22% Te and 12% Se), and adds 0.14. The polar vibrations' mean frequency, weighted by what each adds and taken over inverse squares, is 70 cm⁻¹.", "The lowest optical vibration's kinetic energy is 66% Bi, 22% Te and 12% Se, and the highest one's 61% Se and 35% Bi.", "The lowest frequency is too near zero to tell whether the crystal would distort, since for such a vibration a real one under 20 cm⁻¹ can't be told from an imaginary one.", "Spin–orbit coupling more than halves the gap in r²SCAN+rVV10, so these values, which leave it out, may be far off."]}, "run_times": {"this_property": ["r²SCAN+rVV10 finite-difference Γ-point phonons with their ground state (10 atoms, 169 k-points): 12 min on 16 vCPUs (AMD EPYC).", "r²SCAN DFPT permittivity and Born charges with their ground state, 2 runs (10 atoms): 14 min (169 k-points, 1,176-point k-mesh for the field's response in a reduced basis) and 54 min (484 k-points, 2,904-point k-mesh for the field's response in a reduced basis) on 32 vCPUs.", "Together these used 39 vCPU-hours."]}}